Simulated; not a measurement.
{"series": "a molecule that takes the H off one passivated site (at H162, a dangling bond on Si, backed by three C) in a stack of SiO₂ on 4H-SiC(11-20), by the molecule", "what_changes": "the molecule", "about": "These values are gathered from the members' own records, and the series may have further members that aren't given here. A pair of members is compared in the methods that have both. The methods disagree on it if two put it in opposite orders, each by more than any stated margin, and it's otherwise too close to tell if one is within that margin. Signs are counted likewise. A percentage is null where the mean size is within the margin. Agreement between methods doesn't show that they're right.", "quantities": [{"quantity": "the barrier from the start, in eV", "methods_and_checks": [{"for": ["HF"], "about": "Plane-wave PAW DFT, with waves that fade out about a cutoff of 510 eV and end at 561, the one k-point (¼, ¼, ¼) and 0.01 eV of Gaussian smearing. A learned potential proposed each route, and r²SCAN and HSE06 each relaxed its ends and its elastic band, unless a member's note says otherwise. The other hybrids are single points on HSE06's path, and the other functionals on r²SCAN's. Each member has its own lowest route, so the partner atoms can differ, as well as what the series changes. A route has a start and an end. Each is this route's own local minimum, with the reactants or the products side by side, and their lowest form can lie well under it. A site alone was relaxed once from the clean stack's structure, with no search for lower forms. Against 10 measured activation energies of H₂'s reaction with dangling bonds and of the H's loss, with zero-point terms, HSE06 was 0.35 eV off on average (16% of their size). That missed our marks, but beat predicting no change between like cases. The others' mean misses were: HISS 0.36 eV (17%), r²SCAN 0.39 eV (18%). At the Si and Ge of a channel, its barriers counted from H₂ in the gas were on average 0.33 eV too low (21%), and its energies to free an H atom 0.48 eV too high (18%). Some of the measured barriers count from H₂ dissolved in the oxide, which could move that first error by 0.1 eV (6%) either way. Those are all in Si, SiGe, SiC or SiO₂, and no other material's, passivant's or step's energy was checked."}, {"for": ["H₂", "H₂O"], "about": "Plane-wave PAW DFT, with waves that fade out about a cutoff of 510 eV and end at 561, the one k-point (¼, ¼, ¼) and 0.01 eV of Gaussian smearing. A learned potential proposed each route, and r²SCAN and HSE06 each relaxed its ends and its elastic band, unless a member's note says otherwise. The other hybrids are single points on HSE06's path, and the other functionals on r²SCAN's. Each member has its own lowest route, so the partner atoms can differ, as well as what the series changes. A route has a start and an end. Each is this route's own local minimum, with the reactants or the products side by side, and their lowest form can lie well under it. Against 10 measured activation energies of H₂'s reaction with dangling bonds and of the H's loss, with zero-point terms, HSE06 was 0.35 eV off on average (16% of their size). That missed our marks, but beat predicting no change between like cases. The others' mean misses were: HISS 0.36 eV (17%), r²SCAN 0.39 eV (18%). At the Si and Ge of a channel, its barriers counted from H₂ in the gas were on average 0.33 eV too low (21%), and its energies to free an H atom 0.48 eV too high (18%). Some of the measured barriers count from H₂ dissolved in the oxide, which could move that first error by 0.1 eV (6%) either way. Those are all in Si, SiGe, SiC or SiO₂, and no other material's, passivant's or step's energy was checked."}], "members": [{"member": "HF", "note": "In HSE06 the program warned that an end may lie above its minimum, which would make the barrier from it too low.", "HSE06": 2.06, "HISS": 2.24, "r²SCAN": 1.97, "r²SCAN+rVV10": 1.96, "RPBE": 1.87}, {"member": "H₂", "note": "In HSE06 and r²SCAN the program warned that an end may lie above its minimum, which would make the barrier from it too low. In r²SCAN the path dips at least 0.07 eV under its end on that side of the top, so the barrier from that dip is higher. In r²SCAN another route's end, with the products placed otherwise, lies 0.09 eV under this one's, so the barrier from there is that much higher.", "HSE06": 2.6, "HISS": 2.78, "r²SCAN": 2.66, "r²SCAN+rVV10": 2.66, "RPBE": 2.59}, {"member": "H₂O", "note": "In HSE06 and r²SCAN the path passes a well of at least 0.27 eV, so it is more than one step, and only one of its tops was climbed. In r²SCAN another route's start, with the reactants placed otherwise, lies 0.11 eV under this one's, so the barrier from there is that much higher. In r²SCAN another route's end, with the products placed otherwise, lies 0.32 eV under this one's, so the barrier from there is that much higher.", "HSE06": 1.57, "HISS": 1.75, "r²SCAN": 1.6, "r²SCAN+rVV10": 1.59, "RPBE": 1.49}], "agreement": {"margin": 0.05, "all methods": {"on_each_member's_sign": {"agree": 3, "disagree": 0}, "on_each_pair's_order": {"agree": 3, "disagree": 0}}, "HISS against HSE06": {"on_each_member's_sign": {"agree": 3, "disagree": 0}, "on_each_pair's_order": {"agree": 3, "disagree": 0}, "mean_difference": 0.18, "mean_absolute_difference_as_percent_of_the_mean_size": 8.7, "mean_absolute_difference_in_changes_between_members_as_percent_of_their_mean_size": 0.0}, "r²SCAN against HSE06": {"on_each_member's_sign": {"agree": 3, "disagree": 0}, "on_each_pair's_order": {"agree": 3, "disagree": 0}, "mean_difference": 0.0, "mean_absolute_difference_as_percent_of_the_mean_size": 2.9, "mean_absolute_difference_in_changes_between_members_as_percent_of_their_mean_size": 14.6}, "r²SCAN+rVV10 against HSE06": {"on_each_member's_sign": {"agree": 3, "disagree": 0}, "on_each_pair's_order": {"agree": 3, "disagree": 0}, "mean_difference": -0.00667, "mean_absolute_difference_as_percent_of_the_mean_size": 2.9, "mean_absolute_difference_in_changes_between_members_as_percent_of_their_mean_size": 15.5}, "RPBE against HSE06": {"on_each_member's_sign": {"agree": 3, "disagree": 0}, "on_each_pair's_order": {"agree": 3, "disagree": 0}, "mean_difference": -0.0933, "mean_absolute_difference_as_percent_of_the_mean_size": 4.5, "mean_absolute_difference_in_changes_between_members_as_percent_of_their_mean_size": 17.5}}}, {"quantity": "the reverse barrier, in eV", "methods_and_checks": [{"for": ["HF"], "about": "Plane-wave PAW DFT, with waves that fade out about a cutoff of 510 eV and end at 561, the one k-point (¼, ¼, ¼) and 0.01 eV of Gaussian smearing. A learned potential proposed each route, and r²SCAN and HSE06 each relaxed its ends and its elastic band, unless a member's note says otherwise. The other hybrids are single points on HSE06's path, and the other functionals on r²SCAN's. Each member has its own lowest route, so the partner atoms can differ, as well as what the series changes. A route has a start and an end. Each is this route's own local minimum, with the reactants or the products side by side, and their lowest form can lie well under it. A site alone was relaxed once from the clean stack's structure, with no search for lower forms. Against 10 measured activation energies of H₂'s reaction with dangling bonds and of the H's loss, with zero-point terms, HSE06 was 0.35 eV off on average (16% of their size). That missed our marks, but beat predicting no change between like cases. The others' mean misses were: HISS 0.36 eV (17%), r²SCAN 0.39 eV (18%). At the Si and Ge of a channel, its barriers counted from H₂ in the gas were on average 0.33 eV too low (21%), and its energies to free an H atom 0.48 eV too high (18%). Some of the measured barriers count from H₂ dissolved in the oxide, which could move that first error by 0.1 eV (6%) either way. Those are all in Si, SiGe, SiC or SiO₂, and no other material's, passivant's or step's energy was checked."}, {"for": ["H₂", "H₂O"], "about": "Plane-wave PAW DFT, with waves that fade out about a cutoff of 510 eV and end at 561, the one k-point (¼, ¼, ¼) and 0.01 eV of Gaussian smearing. A learned potential proposed each route, and r²SCAN and HSE06 each relaxed its ends and its elastic band, unless a member's note says otherwise. The other hybrids are single points on HSE06's path, and the other functionals on r²SCAN's. Each member has its own lowest route, so the partner atoms can differ, as well as what the series changes. A route has a start and an end. Each is this route's own local minimum, with the reactants or the products side by side, and their lowest form can lie well under it. Against 10 measured activation energies of H₂'s reaction with dangling bonds and of the H's loss, with zero-point terms, HSE06 was 0.35 eV off on average (16% of their size). That missed our marks, but beat predicting no change between like cases. The others' mean misses were: HISS 0.36 eV (17%), r²SCAN 0.39 eV (18%). At the Si and Ge of a channel, its barriers counted from H₂ in the gas were on average 0.33 eV too low (21%), and its energies to free an H atom 0.48 eV too high (18%). Some of the measured barriers count from H₂ dissolved in the oxide, which could move that first error by 0.1 eV (6%) either way. Those are all in Si, SiGe, SiC or SiO₂, and no other material's, passivant's or step's energy was checked."}], "members": [{"member": "HF", "note": "In HSE06 the program warned that an end may lie above its minimum, which would make the barrier from it too low.", "HSE06": 1.46, "HISS": 1.62, "r²SCAN": 1.43, "r²SCAN+rVV10": 1.42, "RPBE": 1.22}, {"member": "H₂", "note": "In HSE06 and r²SCAN the program warned that an end may lie above its minimum, which would make the barrier from it too low. In r²SCAN the path dips at least 0.07 eV under its end on that side of the top, so the barrier from that dip is higher. In r²SCAN another route's end, with the products placed otherwise, lies 0.09 eV under this one's, so the barrier from there is that much higher.", "HSE06": 2.49, "HISS": 2.68, "r²SCAN": 2.51, "r²SCAN+rVV10": 2.51, "RPBE": 2.42}, {"member": "H₂O", "note": "In HSE06 and r²SCAN the path passes a well of at least 0.27 eV, so it is more than one step, and only one of its tops was climbed. In r²SCAN another route's start, with the reactants placed otherwise, lies 0.11 eV under this one's, so the barrier from there is that much higher. In r²SCAN another route's end, with the products placed otherwise, lies 0.32 eV under this one's, so the barrier from there is that much higher.", "HSE06": 0.4, "HISS": 0.52, "r²SCAN": 0.4, "r²SCAN+rVV10": 0.39, "RPBE": 0.3}], "agreement": {"margin": 0.05, "all methods": {"on_each_member's_sign": {"agree": 3, "disagree": 0}, "on_each_pair's_order": {"agree": 3, "disagree": 0}}, "HISS against HSE06": {"on_each_member's_sign": {"agree": 3, "disagree": 0}, "on_each_pair's_order": {"agree": 3, "disagree": 0}, "mean_difference": 0.157, "mean_absolute_difference_as_percent_of_the_mean_size": 10.8, "mean_absolute_difference_in_changes_between_members_as_percent_of_their_mean_size": 3.3}, "r²SCAN against HSE06": {"on_each_member's_sign": {"agree": 3, "disagree": 0}, "on_each_pair's_order": {"agree": 3, "disagree": 0}, "mean_difference": -0.00333, "mean_absolute_difference_as_percent_of_the_mean_size": 1.1, "mean_absolute_difference_in_changes_between_members_as_percent_of_their_mean_size": 2.4}, "r²SCAN+rVV10 against HSE06": {"on_each_member's_sign": {"agree": 3, "disagree": 0}, "on_each_pair's_order": {"agree": 3, "disagree": 0}, "mean_difference": -0.01, "mean_absolute_difference_as_percent_of_the_mean_size": 1.6, "mean_absolute_difference_in_changes_between_members_as_percent_of_their_mean_size": 2.9}, "RPBE against HSE06": {"on_each_member's_sign": {"agree": 3, "disagree": 0}, "on_each_pair's_order": {"agree": 3, "disagree": 0}, "mean_difference": -0.137, "mean_absolute_difference_as_percent_of_the_mean_size": 9.4, "mean_absolute_difference_in_changes_between_members_as_percent_of_their_mean_size": 8.1}}}, {"quantity": "the reaction energy, in eV", "methods_and_checks": [{"for": ["HF"], "about": "Plane-wave PAW DFT, with waves that fade out about a cutoff of 510 eV and end at 561, the one k-point (¼, ¼, ¼) and 0.01 eV of Gaussian smearing. A learned potential proposed each route, and r²SCAN and HSE06 each relaxed its ends and its elastic band, unless a member's note says otherwise. The other hybrids are single points on HSE06's path, and the other functionals on r²SCAN's. Each member has its own lowest route, so the partner atoms can differ, as well as what the series changes. A route has a start and an end. Each is this route's own local minimum, with the reactants or the products side by side, and their lowest form can lie well under it. A site alone was relaxed once from the clean stack's structure, with no search for lower forms. Against 10 measured activation energies of H₂'s reaction with dangling bonds and of the H's loss, with zero-point terms, HSE06 was 0.35 eV off on average (16% of their size). That missed our marks, but beat predicting no change between like cases. The others' mean misses were: HISS 0.36 eV (17%), r²SCAN 0.39 eV (18%). At the Si and Ge of a channel, its barriers counted from H₂ in the gas were on average 0.33 eV too low (21%), and its energies to free an H atom 0.48 eV too high (18%). Some of the measured barriers count from H₂ dissolved in the oxide, which could move that first error by 0.1 eV (6%) either way. Those are all in Si, SiGe, SiC or SiO₂, and no other material's, passivant's or step's energy was checked."}, {"for": ["H₂", "H₂O"], "about": "Plane-wave PAW DFT, with waves that fade out about a cutoff of 510 eV and end at 561, the one k-point (¼, ¼, ¼) and 0.01 eV of Gaussian smearing. A learned potential proposed each route, and r²SCAN and HSE06 each relaxed its ends and its elastic band, unless a member's note says otherwise. The other hybrids are single points on HSE06's path, and the other functionals on r²SCAN's. Each member has its own lowest route, so the partner atoms can differ, as well as what the series changes. A route has a start and an end. Each is this route's own local minimum, with the reactants or the products side by side, and their lowest form can lie well under it. Against 10 measured activation energies of H₂'s reaction with dangling bonds and of the H's loss, with zero-point terms, HSE06 was 0.35 eV off on average (16% of their size). That missed our marks, but beat predicting no change between like cases. The others' mean misses were: HISS 0.36 eV (17%), r²SCAN 0.39 eV (18%). At the Si and Ge of a channel, its barriers counted from H₂ in the gas were on average 0.33 eV too low (21%), and its energies to free an H atom 0.48 eV too high (18%). Some of the measured barriers count from H₂ dissolved in the oxide, which could move that first error by 0.1 eV (6%) either way. Those are all in Si, SiGe, SiC or SiO₂, and no other material's, passivant's or step's energy was checked."}], "members": [{"member": "HF", "note": "In HSE06 the program warned that an end may lie above its minimum, which would make the barrier from it too low.", "HSE06": 0.61, "HISS": 0.62, "r²SCAN": 0.54, "r²SCAN+rVV10": 0.54, "RPBE": 0.65}, {"member": "H₂", "note": "In HSE06 and r²SCAN the program warned that an end may lie above its minimum, which would make the barrier from it too low. In r²SCAN the path dips at least 0.07 eV under its end on that side of the top, so the barrier from that dip is higher. In r²SCAN another route's end, with the products placed otherwise, lies 0.09 eV under this one's, so the barrier from there is that much higher.", "HSE06": 0.12, "HISS": 0.1, "r²SCAN": 0.15, "r²SCAN+rVV10": 0.15, "RPBE": 0.16}, {"member": "H₂O", "note": "In HSE06 and r²SCAN the path passes a well of at least 0.27 eV, so it is more than one step, and only one of its tops was climbed. In r²SCAN another route's start, with the reactants placed otherwise, lies 0.11 eV under this one's, so the barrier from there is that much higher. In r²SCAN another route's end, with the products placed otherwise, lies 0.32 eV under this one's, so the barrier from there is that much higher.", "HSE06": 1.17, "HISS": 1.23, "r²SCAN": 1.2, "r²SCAN+rVV10": 1.2, "RPBE": 1.19}], "agreement": {"margin": 0.05, "all methods": {"on_each_member's_sign": {"agree": 3, "disagree": 0}, "on_each_pair's_order": {"agree": 3, "disagree": 0}}, "HISS against HSE06": {"on_each_member's_sign": {"agree": 3, "disagree": 0}, "on_each_pair's_order": {"agree": 3, "disagree": 0}, "mean_difference": 0.0167, "mean_absolute_difference_as_percent_of_the_mean_size": 4.7, "mean_absolute_difference_in_changes_between_members_as_percent_of_their_mean_size": 7.6}, "r²SCAN against HSE06": {"on_each_member's_sign": {"agree": 3, "disagree": 0}, "on_each_pair's_order": {"agree": 3, "disagree": 0}, "mean_difference": -0.00333, "mean_absolute_difference_as_percent_of_the_mean_size": 6.8, "mean_absolute_difference_in_changes_between_members_as_percent_of_their_mean_size": 9.5}, "r²SCAN+rVV10 against HSE06": {"on_each_member's_sign": {"agree": 3, "disagree": 0}, "on_each_pair's_order": {"agree": 3, "disagree": 0}, "mean_difference": -0.00333, "mean_absolute_difference_as_percent_of_the_mean_size": 6.8, "mean_absolute_difference_in_changes_between_members_as_percent_of_their_mean_size": 9.5}, "RPBE against HSE06": {"on_each_member's_sign": {"agree": 3, "disagree": 0}, "on_each_pair's_order": {"agree": 3, "disagree": 0}, "mean_difference": 0.0333, "mean_absolute_difference_as_percent_of_the_mean_size": 5.3, "mean_absolute_difference_in_changes_between_members_as_percent_of_their_mean_size": 1.9}}}, {"quantity": "the top's height over the separated reactants, with the site neutral, any molecule in the gas and any carrier at the band edge of 4H-SiC, in eV", "methods_and_checks": [{"for": ["HF"], "about": "Plane-wave PAW DFT, with waves that fade out about a cutoff of 510 eV and end at 561, the one k-point (¼, ¼, ¼) and 0.01 eV of Gaussian smearing. A learned potential proposed each route, and r²SCAN and HSE06 each relaxed its ends and its elastic band, unless a member's note says otherwise. The other hybrids are single points on HSE06's path, and the other functionals on r²SCAN's. Each member has its own lowest route, so the partner atoms can differ, as well as what the series changes. A route has a start and an end. Each is this route's own local minimum, with the reactants or the products side by side, and their lowest form can lie well under it. A site alone was relaxed once from the clean stack's structure, with no search for lower forms. Against 10 measured activation energies of H₂'s reaction with dangling bonds and of the H's loss, with zero-point terms, HSE06 was 0.35 eV off on average (16% of their size). That missed our marks, but beat predicting no change between like cases. The others' mean misses were: HISS 0.36 eV (17%), r²SCAN 0.39 eV (18%). At the Si and Ge of a channel, its barriers counted from H₂ in the gas were on average 0.33 eV too low (21%), and its energies to free an H atom 0.48 eV too high (18%). Some of the measured barriers count from H₂ dissolved in the oxide, which could move that first error by 0.1 eV (6%) either way. Those are all in Si, SiGe, SiC or SiO₂, and no other material's, passivant's or step's energy was checked."}, {"for": ["H₂", "H₂O"], "about": "Plane-wave PAW DFT, with waves that fade out about a cutoff of 510 eV and end at 561, the one k-point (¼, ¼, ¼) and 0.01 eV of Gaussian smearing. A learned potential proposed each route, and r²SCAN and HSE06 each relaxed its ends and its elastic band, unless a member's note says otherwise. The other hybrids are single points on HSE06's path, and the other functionals on r²SCAN's. Each member has its own lowest route, so the partner atoms can differ, as well as what the series changes. A route has a start and an end. Each is this route's own local minimum, with the reactants or the products side by side, and their lowest form can lie well under it. Against 10 measured activation energies of H₂'s reaction with dangling bonds and of the H's loss, with zero-point terms, HSE06 was 0.35 eV off on average (16% of their size). That missed our marks, but beat predicting no change between like cases. The others' mean misses were: HISS 0.36 eV (17%), r²SCAN 0.39 eV (18%). At the Si and Ge of a channel, its barriers counted from H₂ in the gas were on average 0.33 eV too low (21%), and its energies to free an H atom 0.48 eV too high (18%). Some of the measured barriers count from H₂ dissolved in the oxide, which could move that first error by 0.1 eV (6%) either way. Those are all in Si, SiGe, SiC or SiO₂, and no other material's, passivant's or step's energy was checked."}], "members": [{"member": "HF", "note": "In HSE06 the program warned that an end may lie above its minimum, which would make the barrier from it too low.", "HSE06": 2.0, "HISS": 2.09, "r²SCAN": 1.72, "r²SCAN+rVV10": 1.54, "RPBE": 2.23}, {"member": "H₂", "note": "In HSE06 and r²SCAN the program warned that an end may lie above its minimum, which would make the barrier from it too low. In r²SCAN the path dips at least 0.07 eV under its end on that side of the top, so the barrier from that dip is higher. In r²SCAN another route's end, with the products placed otherwise, lies 0.09 eV under this one's, so the barrier from there is that much higher.", "HSE06": 2.71, "HISS": 2.85, "r²SCAN": 2.67, "r²SCAN+rVV10": 2.57, "RPBE": 2.91}, {"member": "H₂O", "note": "In HSE06 and r²SCAN the path passes a well of at least 0.27 eV, so it is more than one step, and only one of its tops was climbed. In r²SCAN another route's start, with the reactants placed otherwise, lies 0.11 eV under this one's, so the barrier from there is that much higher. In r²SCAN another route's end, with the products placed otherwise, lies 0.32 eV under this one's, so the barrier from there is that much higher.", "HSE06": 1.58, "HISS": 1.64, "r²SCAN": 1.37, "r²SCAN+rVV10": 1.14, "RPBE": 2.06}], "agreement": {"margin": 0.05, "all methods": {"on_each_member's_sign": {"agree": 3, "disagree": 0}, "on_each_pair's_order": {"agree": 3, "disagree": 0}}, "HISS against HSE06": {"on_each_member's_sign": {"agree": 3, "disagree": 0}, "on_each_pair's_order": {"agree": 3, "disagree": 0}, "mean_difference": 0.0967, "mean_absolute_difference_as_percent_of_the_mean_size": 4.6, "mean_absolute_difference_in_changes_between_members_as_percent_of_their_mean_size": 7.1}, "r²SCAN against HSE06": {"on_each_member's_sign": {"agree": 3, "disagree": 0}, "on_each_pair's_order": {"agree": 3, "disagree": 0}, "mean_difference": -0.177, "mean_absolute_difference_as_percent_of_the_mean_size": 8.4, "mean_absolute_difference_in_changes_between_members_as_percent_of_their_mean_size": 21.2}, "r²SCAN+rVV10 against HSE06": {"on_each_member's_sign": {"agree": 3, "disagree": 0}, "on_each_pair's_order": {"agree": 3, "disagree": 0}, "mean_difference": -0.347, "mean_absolute_difference_as_percent_of_the_mean_size": 16.5, "mean_absolute_difference_in_changes_between_members_as_percent_of_their_mean_size": 28.3}, "RPBE against HSE06": {"on_each_member's_sign": {"agree": 3, "disagree": 0}, "on_each_pair's_order": {"agree": 3, "disagree": 0}, "mean_difference": 0.303, "mean_absolute_difference_as_percent_of_the_mean_size": 14.5, "mean_absolute_difference_in_changes_between_members_as_percent_of_their_mean_size": 24.8}}}]}